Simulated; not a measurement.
{"formula": "CH3Cl", "space_group": "Cmc2_1", "property": "relaxed structure and formation energy", "method": {"name": "r²SCAN+rVV10", "program": "dft", "known_error": "On molecular and organic crystals with hydrogen in our tests, none with a Hubbard U, it put 14 formation energies 0.1 eV per atom below their measured enthalpies, and made volumes 5% too small, on average. Its competing phases and elements may have used any of our builds. Put on one zero, their energies agreed within 0.13 meV per atom in nine of ten, but about one magnetic run in fifty ended in another state."}, "notes": ["A learned potential took the relaxation's first steps, and DFT finished it. No distortion of lower symmetry was looked for, except any that an order of spins or orbitals brings, so the crystal may be unstable against one.", "The hull is built from a list of measured and predicted phases of these elements, in the same method. Most of those were relaxed by a learned potential and then loosely by DFT, which in a few left the potential's cell as it was.", "The formation energy leaves out zero-point energy, which matters with so much hydrogen.", "The cohesive energy is relative to free atoms, and not to free molecules.", "An organic compound can lie far above the hull and still keep, since its bonds change only over high barriers.", "A label such as H1 counts that element's sites, in the structure's order.", "The formation energy is relative to graphite, H₂ molecules and Cl₂ molecules.", "Our list of phases has no other structure of this formula, so none was compared.", "In a crystal of molecules, the gap in r²SCAN+rVV10 was typically 35 to 45% narrower than by G₀W₀ in our tests."], "structure": {"cell": {"a": 6.201, "b": 4.93, "c": 7.328}, "sites": [["C", "4a", 0, 0.1194, 0], ["H", "4a", 0, 0.0782, 0.4346], ["H", "8b", 0.1448, 0.1479, 0.0813], ["Cl", "4a", 0, 0.373, 0.8238]], "relaxed_in": "r²SCAN+rVV10", "before_relaxation": {"source": "a calculated one from the Materials Project", "space_group": "Cmc2_1", "cell": {"a": 6.501, "b": 5.121, "c": 7.652}, "sites": [["C", "4a", 0, 0.1251, 0], ["H", "4a", 0, 0.0698, 0.4394], ["H", "8b", 0.1384, 0.1542, 0.0793], ["Cl", "4a", 0, 0.3643, 0.829]]}}, "values": {"formation_energy_eV_per_atom": -0.316, "energy_above_hull_meV_per_atom": 65, "cohesive_energy_eV_per_atom": 3.52, "band_gap_eV": 6.04, "gap_is_direct": false, "least_direct_gap_eV": 6.13, "density_g_per_cm3": 1.5, "volume_Å3_per_atom": 11.2, "magnetic_order": "none", "dimensions_of_bonding": 0, "is_polar": true, "nearest_neighbours_Å": {"C–H": 1.09, "C–Cl": 1.8}, "neighbours": {"C": "3 H at 1.09 Å and 1 Cl at 1.80 Å", "H1": "1 C at 1.09 Å", "H2": "1 C at 1.09 Å", "Cl": "1 C at 1.80 Å"}, "lowest_mixture_of_other_formulas": [{"formula": "CH4", "space_group": "I-43m", "share_of_atoms": 0.5, "formation_energy_eV_per_atom": -0.258, "structure_is_from": "the Materials Project"}, {"formula": "HCl", "space_group": "Cmc2_1", "share_of_atoms": 0.4, "formation_energy_eV_per_atom": -0.632, "structure_is_from": "the Materials Project"}, {"formula": "C", "share_of_atoms": 0.1}], "energy_above_that_mixture_meV_per_atom": 65}, "notes_on_the_results": {"notes": ["The strongest bonds, judged by their lengths, form separate CH₃Cl groups, and the shortest contact between those is H–H at 2.76 Å. Between atoms other than H it is C–Cl at 3.39 Å.", "No moments survive from a start with parallel spins.", "The band gap is indirect, from the zone-boundary point k = (1, 0, 0) to a point near k = (0, 0.34, 0). The least direct gap lies at a point near k = (0, 0.34, 0). Here k is in the reciprocal axes of the conventional cell."]}, "run_times": {"relaxation_and_ground_state": ["r²SCAN+rVV10 single point (10 atoms, 96 k-points, spin-polarised): 13 s on 4 vCPUs (Intel Xeon).", "r²SCAN+rVV10 relaxation (10 atoms, 96 k-points, 11 steps): 28 s on 4 vCPUs (Intel Xeon).", "r²SCAN+rVV10 relaxation (10 atoms, 400 k-points, 2 steps): 7 s on 16 vCPUs (Intel Xeon).", "r²SCAN+rVV10 single point with band energies, 3 runs (10 atoms, 96 k-points): from 9 s (bands at 46 k-points) to 20 s (bands at 123 k-points) on 4 vCPUs (Intel Xeon), summing to 38 s.", "Together these used 7.1 vCPU-minutes."]}}